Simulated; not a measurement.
{"formula": "Rb4ThO4", "space_group": "C2/m", "property": "spin–orbit splittings at the band edges", "method": {"name": "r²SCAN with spin–orbit coupling", "program": "dft", "known_error": "In our tests on 11 semiconductors with no atom heavier than tellurium, r²SCAN's split-off energies were typically 5% under the measured ones (in Carrier and Wei, arXiv:cond-mat/0403409), while its gaps are usually too narrow, and its spin splittings have had only one test against measurement (Sakano et al., arXiv:1205.3005)."}, "notes": ["The bands, and so the gap, were made self-consistent with spin–orbit coupling, with no atom moved.", "The crystal has an inversion, which with time reversal keeps every level twofold, so no band's spins are split.", "Coordinates of k are in the reciprocal axes of the conventional cell.", "The remaining notes are on the crystal's structure and ground state.", "The gap in r²SCAN is typically 20 to 30% too narrow, by our tests.", "With spin–orbit coupling a gap in r²SCAN is usually too narrow, so it needn't be nearer the real one than the gap without."], "structure": {"cell": {"a": 13.322, "b": 3.793, "c": 9.52, "beta": 120.59}, "sites": [["Rb", "4i", 0.2072, 0, 0.8162], ["Rb", "4i", 0.3834, 0, 0.5996], ["Th", "2a", 0, 0, 0], ["O", "4i", 0.1682, 0, 0.2499], ["O", "4i", 0.4306, 0, 0.0844]], "relaxed_in": "r²SCAN", "starting_structure": "a calculated one from the Alexandria database"}, "values": {"r²SCAN_gap_without_the_coupling_eV": 1.51, "r²SCAN_gap_with_the_coupling_eV": 1.39, "valence_top_at": "zone-boundary point k = (1, 0, 0)", "conduction_bottom_at": "Γ", "valence_spin_splitting_meV": 0, "valence_spin_splitting_coefficient_α_eV_Å": 0, "conduction_spin_splitting_meV": 0, "conduction_spin_splitting_coefficient_α_eV_Å": 0}, "ground_state": {"method": "r²SCAN", "program": "dft", "energy_above_hull_meV_per_atom": 15, "magnetic_order": "none"}, "notes_on_the_results": {"notes": ["Without the coupling, neither edge is a threefold level that lies clear of the other bands, so no split-off energy is given."]}, "run_times": {"this_property": ["r²SCAN+SOC single point with band energies (9 atoms, 48 k-points, with a search for the band edges over many further k-points): 8 s on 16 vCPUs (Intel Xeon)."]}}